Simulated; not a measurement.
{"formula": "KZnUTe3", "space_group": "P2_1/m", "property": "electric field gradients and quadrupole couplings", "method": {"name": "r²SCAN+rVV10", "program": "dft", "known_error": "In our tests on 74 crystals, none a known magnet or with a U, 83 quadrupole couplings lay typically 10% from the measured ones, but small ones can be far off, and in four salts with nearly degenerate d orbitals Fe's Mössbauer splittings were mostly 1.6 to 3 times too large."}, "notes": ["The gradients are for atoms at rest. Vzz is the tensor's principal value of largest size. A coupling is the size of eQVzz/h, for the isotope's tabulated quadrupole moment Q (Stone, IAEA, INDC(NDS)-0833, 2021). A site's number counts its element's sites in the structure's order.", "Spin–orbit coupling is left out, which can move the gradients at and beside U and Te. In our tests it moved some heavy elements' by next to nothing, and Bi's in Bi₂Se₃ by over half.", "The gradients are those of the magnetic state, whose order, uneven filling of the orbitals or slight distortion can give a site a gradient or an asymmetry that the structure's symmetry forbids. Where it makes a site's atoms differ, the largest is given. An NQR line leaves out the hyperfine field of that order, which would split it.", "The remaining notes are on the crystal's structure and ground state.", "A partly filled 5f shell has several states in r²SCAN, and a calculation can end in one that is up to 0.1 eV per atom above the lowest, with another gap and another ranking of the magnetic orders. In our tests, r²SCAN's volumes for metals with moments on uranium ran from 4% too small to 7% too large.", "DFT can miss strong correlation in the 5f bands of uranium, so the real states at the Fermi level may be quite different.", "r²SCAN+rVV10 can give a metal moments that are too large, or that the real one lacks, and can choose the wrong order."], "caution": "Some of these results are doubtful; see the notes after them.", "values": {"sites": {"K": {"Vzz_1e21_V_per_m2": 0.92, "asymmetry": 0.28, "isotope": "39K", "quadrupole_coupling_size_MHz": 1.33, "highest_NQR_line_MHz": 0.676}, "Zn": {"Vzz_1e21_V_per_m2": -1.76, "asymmetry": 0.08, "Vzz_axis": "towards a neighbouring Te", "isotope": "67Zn", "quadrupole_coupling_size_MHz": 5.19, "highest_NQR_line_MHz": 1.56}, "U": {"Vzz_1e21_V_per_m2": null}, "Te1": {"Vzz_1e21_V_per_m2": 26.1, "asymmetry": 0.03}, "Te2": {"Vzz_1e21_V_per_m2": -1.66, "asymmetry": 0.29}, "Te3": {"Vzz_1e21_V_per_m2": -15.2, "asymmetry": 0.67}}}, "structure": {"cell": {"a": 9.638, "b": 4.414, "c": 10.265, "beta": 106.26}, "sites": [["K", "2e", 0.2042, 0.25, 0.2421], ["Zn", "2e", 0.0839, 0.25, 0.6098], ["U", "2e", 0.6733, 0.25, 0.1424], ["Te", "2e", 0.0944, 0.25, 0.8668], ["Te", "2e", 0.5455, 0.25, 0.8254], ["Te", "2e", 0.7968, 0.25, 0.4715]], "relaxed_in": "r²SCAN+rVV10", "starting_structure": "a calculated one from the Alexandria database"}, "ground_state": {"method": "r²SCAN+rVV10", "program": "dft", "energy_above_hull_meV_per_atom": 49, "magnetic_order": "ferromagnetic", "kind_of_order_is_decided_in_this_method": false}, "notes_on_the_results": {"notes": ["In 10²¹ V/m², Vzz comes out as +8.92 (asymmetry 0.66) at U. That isn't given as a value, since the f shell may be partly filled, and this calculation can't be relied on for which of its orbitals are filled.", "At K, Te1, Te2 and Te3, a coarser mesh of k-points may change the gradient by up to a quarter, or by 0.04 × 10²¹ V/m² where it is small.", "The remaining notes are on the crystal's structure and ground state.", "The ground state's moments on uranium are the spins alone, without the orbital moments that spin–orbit coupling brings. The real moments on uranium, and their order, may be quite different, and in many such metals they vanish.", "The magnetic order is undecided, since the lowest states are too close to rank with confidence.", "The ground state's bands, in r²SCAN+rVV10, touch or overlap only slightly, and that functional can close a real gap.", "Spin–orbit coupling takes the ground state's density of states at the Fermi level from 0.03 to 0.06 per eV per atom."]}, "run_times": {"this_property": ["r²SCAN+rVV10 single point with electric field gradients, 2 runs (12 atoms, spin-polarised): 3.0 min (240 k-points) and 4.8 min (432 k-points) on 16 vCPUs (Intel Xeon)."]}}